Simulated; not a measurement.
{"formula": "Ca3Mg5Si8O24", "space_group": "P1", "property": "relaxed structure and formation energy", "method": {"name": "r²SCAN", "program": "dft", "known_error": "On oxides and halides in our tests, it missed measured formation enthalpies by 0.07 eV per atom and volumes by 1% on average. Its competing phases and elements may have used one too. Put on one zero, their energies agreed within 0.13 meV per atom in nine of ten, but about one magnetic run in fifty ended in another state."}, "notes": ["A learned potential took the relaxation's first steps, and DFT finished it. No distortion of lower symmetry was looked for, except any that an order of spins or orbitals brings, so the crystal may be unstable against one.", "The hull is built from a list of measured and predicted phases of these elements, in the same method. Most of those were relaxed by a learned potential and then loosely by DFT, which in a few left the potential's cell as it was.", "A label such as Ca1 counts that element's sites, in the structure's order.", "The formation energy is relative to fcc Ca, hcp Mg, diamond Si and O₂ molecules.", "Our list of phases has no other structure of this formula, so none was compared.", "The relaxed crystal is itself among the listed phases, one from the Materials Project.", "The gap in r²SCAN is typically 20 to 30% too narrow, by our tests."], "caution": "Some of these results are doubtful; see the notes after them.", "values": {"formation_energy_eV_per_atom": -3.154, "energy_above_hull_meV_per_atom": 9, "cohesive_energy_eV_per_atom": 6.16, "band_gap_eV": 5.72, "density_g_per_cm3": 3.24, "volume_Å3_per_atom": 10.91, "magnetic_order": "none", "dimensions_of_bonding": 3, "is_polar": true, "nearest_neighbours_Å": {"Si–O": 1.58, "Mg–O": 2.01, "Ca–O": 2.28}, "neighbours": {"Ca1 and Ca3": "8 O at 2.28 to 2.75 Å", "Ca2": "8 O at 2.32 to 2.77 Å", "Mg1, Mg2, Mg4 and Mg5": "6 O at 2.01 to 2.17 Å [MgO₆ octahedron, angles 80 to 97°]", "Mg3": "5 O (4 at 2.02 to 2.06 and 1 at 2.87 Å) [3 more O at 2.97 to 3.02 Å]", "Si1, Si2, Si3, Si4, Si5, Si6, Si7 and Si8": "4 O at 1.58 to 1.69 Å [SiO₄ tetrahedron, angles 102 to 119°]", "O1 and O9": "1 Si at 1.60 to 1.61 Å and 2 Mg at 2.04 to 2.09 Å", "O2, O4, O5, O12, O13 and O17": "1 Si at 1.60 to 1.61 Å, 2 Mg at 2.05 to 2.17 Å and 1 Ca at 2.33 to 2.36 Å", "O3, O8, O14, O15, O20 and O21": "1 Si at 1.58 to 1.59 Å, 1 Mg at 2.01 to 2.09 Å and 1 Ca at 2.28 to 2.33 Å", "O6, O11, O19 and O22": "2 Si at 1.66 to 1.69 Å (136 to 137° apart) and 2 Ca at 2.52 to 2.77 Å", "O7, O10 and O23": "2 Si at 1.65 to 1.68 Å (137 to 138° apart) and 1 Ca at 2.51 to 2.71 Å", "O16 and O24": "1 Si at 1.61 to 1.62 Å and 3 Mg at 2.02 to 2.17 Å", "O18": "2 Si at 1.65 and 1.67 Å (135° apart), 1 Ca at 2.70 Å and 1 Mg at 2.87 Å"}, "shortest_distances_of_other_pairs_Å": {"Mg–Mg": 2.99, "Ca–Si": 3.02, "Si–Si": 3.07, "Mg–Si": 3.1, "Ca–Mg": 3.2}, "lowest_mixture_of_other_formulas": [{"formula": "CaMgSi2O6", "space_group": "C2/c", "share_of_atoms": 0.75, "formation_energy_eV_per_atom": -3.194, "structure_is_from": "the Materials Project"}, {"formula": "MgSiO3", "space_group": "P2_1/c", "share_of_atoms": 0.25, "formation_energy_eV_per_atom": -3.069, "structure_is_from": "the Materials Project"}], "energy_above_that_mixture_meV_per_atom": 9}, "structure": {"cell": {"a": 5.255, "b": 6.596, "c": 13.125, "alpha": 90.36, "beta": 100.84, "gamma": 102.18}, "sites": [["Ca", "1a", 0, 0, 0], ["Ca", "1a", 0.2029, 0.396, 0.7029], ["Ca", "1a", 0.5051, 0.9951, 0.5027], ["Mg", "1a", 0.3101, 0.6069, 0.3027], ["Mg", "1a", 0.3942, 0.7872, 0.8988], ["Mg", "1a", 0.7275, 0.4433, 0.2218], ["Mg", "1a", 0.8037, 0.6051, 0.8077], ["Mg", "1a", 0.9042, 0.795, 0.3968], ["Si", "1a", 0.0453, 0.4956, 0.0437], ["Si", "1a", 0.14, 0.8887, 0.6613], ["Si", "1a", 0.2507, 0.0821, 0.2498], ["Si", "1a", 0.4592, 0.3154, 0.9495], ["Si", "1a", 0.5623, 0.5049, 0.5402], ["Si", "1a", 0.6521, 0.8941, 0.1589], ["Si", "1a", 0.7329, 0.0763, 0.7542], ["Si", "1a", 0.968, 0.3162, 0.4473], ["O", "1a", 0.0549, 0.5661, 0.1619], ["O", "1a", 0.0579, 0.6678, 0.9576], ["O", "1a", 0.1139, 0.8055, 0.5447], ["O", "1a", 0.1394, 0.724, 0.7503], ["O", "1a", 0.2394, 0.91, 0.3367], ["O", "1a", 0.2721, 0.3289, 0.5154], ["O", "1a", 0.2771, 0.3613, 0.0363], ["O", "1a", 0.3285, 0.0842, 0.9046], ["O", "1a", 0.4014, 0.3174, 0.2841], ["O", "1a", 0.4103, 0.0166, 0.1612], ["O", "1a", 0.4307, 0.0643, 0.683], ["O", "1a", 0.4685, 0.4935, 0.8664], ["O", "1a", 0.5625, 0.6681, 0.4502], ["O", "1a", 0.5871, 0.5876, 0.6562], ["O", "1a", 0.6243, 0.8076, 0.0436], ["O", "1a", 0.6482, 0.7238, 0.2472], ["O", "1a", 0.7256, 0.8983, 0.8363], ["O", "1a", 0.7607, 0.3194, 0.0158], ["O", "1a", 0.789, 0.3646, 0.5343], ["O", "1a", 0.8382, 0.0837, 0.4072], ["O", "1a", 0.8616, 0.3096, 0.7944], ["O", "1a", 0.914, 0.0304, 0.6663], ["O", "1a", 0.9418, 0.0685, 0.1851], ["O", "1a", 0.976, 0.4917, 0.3625]], "relaxed_in": "r²SCAN", "before_relaxation": {"source": "a calculated one from the Materials Project", "space_group": "P1", "cell": {"a": 5.314, "b": 6.686, "c": 13.281, "alpha": 90.46, "beta": 100.66, "gamma": 102.38}, "sites": [["Ca", "1a", 0, 0, 0], ["Ca", "1a", 0.2019, 0.3968, 0.7024], ["Ca", "1a", 0.4994, 0.9946, 0.501], ["Mg", "1a", 0.3028, 0.6033, 0.3014], ["Mg", "1a", 0.3944, 0.789, 0.8982], ["Mg", "1a", 0.7194, 0.4403, 0.2197], ["Mg", "1a", 0.8034, 0.6046, 0.8065], ["Mg", "1a", 0.8982, 0.7921, 0.3961], ["Si", "1a", 0.0444, 0.4968, 0.0432], ["Si", "1a", 0.1393, 0.8891, 0.6605], ["Si", "1a", 0.2485, 0.08, 0.2509], ["Si", "1a", 0.4592, 0.3169, 0.9493], ["Si", "1a", 0.5569, 0.5047, 0.5388], ["Si", "1a", 0.65, 0.893, 0.1586], ["Si", "1a", 0.733, 0.0764, 0.7536], ["Si", "1a", 0.9613, 0.314, 0.4457], ["O", "1a", 0.0497, 0.5656, 0.161], ["O", "1a", 0.0577, 0.6692, 0.9575], ["O", "1a", 0.1118, 0.8069, 0.5438], ["O", "1a", 0.139, 0.7242, 0.7491], ["O", "1a", 0.2344, 0.9075, 0.3369], ["O", "1a", 0.2648, 0.3313, 0.5143], ["O", "1a", 0.2777, 0.3641, 0.0362], ["O", "1a", 0.3291, 0.0856, 0.9061], ["O", "1a", 0.395, 0.3156, 0.2847], ["O", "1a", 0.4134, 0.019, 0.1636], ["O", "1a", 0.4314, 0.0631, 0.6821], ["O", "1a", 0.4687, 0.4937, 0.8657], ["O", "1a", 0.5576, 0.6688, 0.4493], ["O", "1a", 0.5849, 0.5842, 0.6551], ["O", "1a", 0.6217, 0.8125, 0.0427], ["O", "1a", 0.6404, 0.72, 0.2452], ["O", "1a", 0.7265, 0.8995, 0.8359], ["O", "1a", 0.7608, 0.321, 0.0153], ["O", "1a", 0.78, 0.3629, 0.5312], ["O", "1a", 0.8338, 0.0805, 0.4073], ["O", "1a", 0.8621, 0.3097, 0.7933], ["O", "1a", 0.9155, 0.0313, 0.6662], ["O", "1a", 0.9414, 0.064, 0.1851], ["O", "1a", 0.9682, 0.4872, 0.3601]]}}, "notes_on_the_results": {"notes": ["Through its 8 O, Ca1 shares edges with 3 Mg and 4 Si, and corners with 1 Mg and 4 Si. Through their 8 O, Ca2 and Ca3 each share edges with 2 Ca, 3 Mg and 4 Si, and corners with 4 Si. Through its 5 to 6 O, each Mg shares edges with 0 to 3 Ca, 2 to 4 Mg and 0 to 1 Si, and corners with 0 to 1 Ca and 4 to 6 Si. Through its 4 O, each Si shares edges with 1 to 2 Ca and 0 to 1 Mg, and corners with 1 to 2 Ca, 3 to 4 Mg and 2 Si (Si–O–Si 135 to 138°).", "No moments survive from a start with parallel spins.", "Whether the band gap is direct is left open, since the calculated cell is nearly 2 copies of a smaller one, whose bands it folds together."]}, "run_times": {"relaxation_and_ground_state": ["The learned potential PET-MAD, first guess at the structure, which DFT may not use (40 atoms): 19 s on 4 vCPUs (Intel Xeon).", "r²SCAN single point, 2 runs (40 atoms): 23 s (24 k-points, spin-polarised) and 38 s (96 k-points) on 16 vCPUs (AMD EPYC).", "r²SCAN relaxation (40 atoms, 24 k-points, 5 steps): 24 s on 16 vCPUs (AMD EPYC).", "r²SCAN single point with band energies, 2 runs (40 atoms, 24 k-points): 21 s (bands at 14 k-points) and 67 s (bands at 107 k-points) on 16 vCPUs (AMD EPYC).", "Together these used 47 vCPU-minutes."]}}